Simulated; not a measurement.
{"material": "amorphous Ge₁₃Se₅₀Te₃₇", "nominal_atomic_percent": {"Ge": 13.0, "Se": 50.0, "Te": 37.0}, "how_its_cells_were_made": "A learned potential (a NEP) cooled 6 melts of about 100 atoms (starting temperature 1200 K) at 0.7 K/ps, under 0.3 GPa, and another, PET-MAD, annealed them. VASP, in r²SCAN+rVV10 without spin, then relaxed each glass's atoms and volume at 0 K. The melts were cooled under a load, which was chosen to bring six trial glasses near their measured densities. So fast a quench leaves more disorder than a real glass has, and the composition may really crystallise or unmix.", "cell": "Number 4 of 6. One cell's values scatter about the glass's.", "atoms_in_the_cell": {"Ge": 13, "Se": 50, "Te": 37}, "structure": {"method": "A learned potential's quench, last relaxed in r²SCAN+rVV10 by our DFT code.", "cubic_cell_side_angstrom": 14.881, "positions_angstrom": {"Ge": [[9.8, 4.53, 13.61], [4.55, 8.1, 14.17], [12.47, 9.16, 12.14], [11.94, 14.87, 3.99], [14.12, 10.12, 6.1], [13.67, 10.62, 9.07], [14.02, 3.14, 9.4], [2.08, 0.05, 14.52], [4.48, 9.12, 11.24], [8.91, 2.96, 1.09], [11.49, 7.97, 4.48], [13.08, 5.24, 12.25], [14.71, 14.87, 2.46]], "Se": [[11.08, 14.08, 0.57], [11.79, 5.68, 14.21], [13.04, 3.15, 7.2], [9.51, 7.97, 5.84], [9.99, 14.54, 2.61], [10.27, 13.78, 12.31], [12.08, 3.76, 10.7], [1.33, 1.57, 6.0], [13.74, 12.16, 7.28], [10.47, 8.6, 13.28], [14.7, 0.9, 9.66], [0.81, 4.7, 9.82], [5.78, 7.41, 12.25], [13.09, 10.88, 0.86], [5.57, 9.61, 0.84], [3.22, 8.63, 9.29], [7.12, 1.57, 1.93], [11.05, 7.65, 2.22], [13.32, 1.78, 3.17], [5.35, 3.74, 11.97], [5.88, 7.35, 3.23], [3.29, 0.28, 6.31], [3.97, 6.01, 0.2], [12.47, 10.15, 4.39], [9.04, 5.09, 11.44], [5.76, 10.96, 8.39], [10.47, 3.65, 2.76], [0.52, 5.91, 1.99], [14.86, 4.28, 13.58], [13.08, 6.3, 5.13], [14.64, 14.58, 0.1], [2.14, 0.21, 3.1], [0.5, 11.2, 10.59], [4.9, 1.69, 7.33], [6.17, 12.28, 4.01], [10.15, 2.21, 14.07], [6.07, 14.68, 11.3], [11.0, 0.09, 6.15], [13.83, 8.57, 7.87], [5.86, 11.06, 10.85], [2.9, 9.44, 13.01], [7.93, 4.92, 0.16], [3.22, 13.79, 1.42], [13.79, 7.32, 11.24], [5.8, 13.26, 7.98], [13.57, 13.16, 3.68], [2.36, 13.66, 12.49], [11.71, 10.67, 10.4], [1.45, 9.55, 5.43], [2.81, 2.28, 14.49]], "Te": [[9.15, 8.82, 9.5], [9.43, 13.71, 9.92], [10.72, 11.59, 0.15], [12.05, 14.77, 9.13], [4.12, 6.05, 6.59], [8.2, 13.61, 7.0], [6.97, 7.27, 8.78], [6.32, 0.44, 13.81], [8.64, 9.92, 11.98], [1.86, 3.16, 12.16], [12.05, 5.47, 7.35], [1.87, 3.43, 4.28], [14.25, 10.61, 13.48], [9.05, 2.21, 5.58], [1.63, 9.97, 1.47], [8.27, 10.95, 3.64], [4.63, 4.86, 9.76], [4.92, 8.38, 5.33], [9.06, 10.5, 6.27], [2.94, 3.08, 8.56], [5.59, 3.4, 2.79], [2.57, 11.08, 9.11], [8.74, 5.2, 7.9], [7.22, 14.66, 4.61], [9.23, 5.73, 3.5], [5.13, 11.58, 14.07], [2.05, 11.39, 3.82], [0.12, 7.04, 14.57], [7.68, 2.92, 11.38], [7.11, 4.32, 5.02], [3.58, 0.35, 10.93], [12.59, 14.8, 11.78], [14.29, 8.44, 2.13], [8.23, 2.48, 8.4], [7.45, 13.01, 14.7], [1.5, 5.66, 5.81], [3.36, 6.56, 2.6]]}}, "density": {"method": "The volume that VASP's r²SCAN+rVV10 gave after the learned potential's quench.", "known_error": "It was about 4% under the measured density in 32 chalcogenide glasses and films.", "g_per_cm3": 4.85}, "thermal_conductivity": {"method": "Calculated by the harmonic theory of Allen and Feldman, in r²SCAN+rVV10 without spin, by our plane-wave PAW DFT code. That relaxed the cell's atoms again at its volume, to 0.003 eV/Å, and found its force constants by perturbation theory, at 300 eV and Γ. They were interpolated to 4×4×4 wavevectors. The long-ranged forces of the Born charges are left out in this cell, where the filled and empty levels at that k-point, which may be a defect's, lie within 0.5 eV, and the levels there are smeared by 0.05 eV. A mode's diffusivity sums its couplings to the others by the heat flux, and we gave that sum's delta function a Gaussian's standard deviation of 0.32 meV, which is four spacings of the lower half of the modes. The modes have Bose–Einstein statistics, and the structure is frozen at every temperature. Anharmonicity, the long free paths of sound waves, any electrons' heat and a film's interfaces are left out.", "known_error": "It usually reads low, and it failed its check on changes. For about 35 chalcogenide glasses and films at room temperature, it gave a median of about 0.75 of the measured value, and 0.6 to 1.15 for eight in ten. Most bulk selenides read about 0.7, as did Ge₂Sb₂Te₅, the best-measured film, while one laboratory's films and two Te-rich glasses mostly read high. It followed the changes among bulk Ge–Ga–Se glasses, but among like tellurides it did worse than assuming none. Other temperatures are unchecked, and many such glasses soften or crystallise below 600 K.", "cautions": ["Some of these results are doubtful; see the notes after them."], "at_300_k_w_per_m_k": 0.128, "along_x_y_and_z_at_300_k_w_per_m_k": [0.123, 0.107, 0.154], "by_temperature_w_per_m_k": {"100 K": 0.121, "150 K": 0.125, "200 K": 0.127, "250 K": 0.128, "300 K": 0.128, "400 K": 0.129, "500 K": 0.129, "600 K": 0.129}, "notes_on_the_results": {"cautions": ["In this cell, some interpolated modes away from Γ are imaginary, and are left out."]}}, "run_times": ["r²SCAN+rVV10 relaxation, perturbation theory and Allen–Feldman sums in our DFT code (100 atoms): 2,725 s on 16 vCPUs (AMD EPYC)."]}